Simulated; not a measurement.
{"formula": "ThCrB4", "space_group": "Pbam", "property": "Bader charges", "method": {"name": "r²SCAN, with Bader's analysis of the density", "program": "our DFT code", "known_error": "In our tests on over 100 crystals, our DFT code's and VASP's mean charges of an element differed by 0.01 e in the median, and by about 0.3 e at most, in perchlorates, where our DFT code's match a calculation with all the electrons."}, "notes": ["Sites are numbered by element in the order of the structure's list, and are given only where an element's atoms differ by 0.05 e or more.", "A Bader charge is not an oxidation state: in a salt it's usually smaller, and in an alloy it also counts how the atoms share the space.", "Our own script averages the atoms' charges, and gives any maximum of the density on a bond between two like atoms of a non-metal or metalloid to those atoms.", "Electrons between the atoms, as in an electride, count as an atom's unless the density has a maximum there.", "The values leave out spin–orbit coupling.", "The remaining notes are on the crystal's structure and ground state.", "r²SCAN can give a metal moments that are too large, or that the real one lacks, and can choose the wrong order."], "structure": {"cell": {"a": 6.061, "b": 11.749, "c": 3.621}, "sites": [["Th", "4g", 0.1245, 0.1506, 0], ["Cr", "4g", 0.1287, 0.4135, 0], ["B", "4h", 0.0247, 0.6872, 0.5], ["B", "4h", 0.1104, 0.5445, 0.5], ["B", "4h", 0.1425, 0.967, 0.5], ["B", "4h", 0.2217, 0.8174, 0.5]], "relaxed_in": "r²SCAN", "starting_structure": "a measured one from the Crystallography Open Database"}, "values": {"mean_charges_e": {"Th": 1.88, "Cr": 0.83, "B": -0.68}, "charges_of_unlike_sites_e": {"B1": -0.7, "B2": -0.62, "B3": -0.67, "B4": -0.71}, "mean_basin_volumes_Å3": {"Th": 18.1, "Cr": 9.9, "B": 9.1}}, "ground_state": {"method": "r²SCAN", "program": "our DFT code", "energy_above_hull_meV_per_atom": 0, "magnetic_order": "antiferromagnetic"}, "notes_on_the_results": {"notes": ["The remaining notes are on the crystal's structure and ground state.", "An estimate puts this formula's other structure higher. It rests on a stored DFT result in our DFT code's r²SCAN."]}, "run_times": {"this_property": ["Our DFT code, r²SCAN single point with Bader charges (24 atoms, 324 k-points, spin-polarised): 86 s on 16 vCPUs (AMD EPYC)."]}}